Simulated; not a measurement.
{"formula": "CuC2O4·3H2O", "space_group": "Pcca", "property": "Bader charges", "method": {"name": "r²SCAN+U+rVV10 (U = 3 eV on Cu), with Bader's analysis of the density", "program": "our DFT code", "known_error": "In our tests on over 100 crystals, our DFT code's and VASP's mean charges of an element differed by 0.01 e in the median, and by about 0.3 e at most, in perchlorates, where our DFT code's match a calculation with all the electrons."}, "notes": ["A Bader charge is not an oxidation state: in a salt it's usually smaller, and in an alloy it also counts how the atoms share the space.", "Our own script averages the atoms' charges, and gives any maximum of the density on a bond between two like atoms of a non-metal or metalloid to those atoms.", "The remaining notes are on the crystal's structure and ground state.", "In our tests on ten oxides and oxychlorides of divalent Cu, the gap in r²SCAN with a U missed measured ones by 0.4 eV on average, and was from 1.0 too narrow to 0.4 too wide.", "r²SCAN+U+rVV10 can choose the wrong magnetic order, or give one to a crystal that really has none."], "caution": "The crystal's structure or ground state is in some doubt; see the notes after the results.", "values": {"mean_charges_e": {"Cu": 1.34, "H": 0.65, "C": 1.75, "O": -1.25}, "mean_basin_volumes_Å3": {"Cu": 9.4, "H": 1.7, "C": 4.4, "O": 16.2}}, "structure": {"cell": {"a": 9.482, "b": 6.522, "c": 9.855}, "sites": [["Cu", "4d", 0.25, 0, 0.1479], ["H", "8f", 0.0208, 0.4294, 0.1753], ["H", "8f", 0.118, 0.2977, 0.7747], ["H", "8f", 0.2622, 0.1989, 0.3699], ["C", "8f", 0.0238, 0.1068, 0.475], ["O", "4c", 0, 0.5257, 0.25], ["O", "8f", 0.0594, 0.2042, 0.0977], ["O", "8f", 0.1449, 0.1684, 0.5119], ["O", "8f", 0.1722, 0.1706, 0.7955]], "relaxed_in": "r²SCAN+U+rVV10 (U = 3 eV on Cu)", "starting_structure": "a measured one from the Crystallography Open Database"}, "ground_state": {"method": "r²SCAN+U+rVV10", "program": "our DFT code", "energy_above_hull_meV_per_atom": 49, "magnetic_order": "ferromagnetic", "kind_of_order_is_decided_in_this_method": false}, "notes_on_the_results": {"notes": ["The basins leave out 7% of the cell, where the density is under 0.001 electrons per bohr³.", "The remaining notes are on the crystal's structure and ground state.", "Its volume ends 10% smaller and its cell's c ends 6% shorter than in the measured structure from which it began. The calculation leaves out thermal and zero-point expansion.", "The lowest calculated mixture of competing phases rests on the fitted energy of Cu, with which that metal's compounds are usually off by 0.1 eV for each of its atoms, and seldom by over 0.3. Alloys and other metal-rich compounds of Cu are left out in r²SCAN+U+rVV10, and one of them might lower the mixture.", "The magnetic order is undecided, since the lowest states are too close to rank with confidence."]}, "run_times": {"this_property": ["Our DFT code, r²SCAN+U+rVV10 single point with Bader charges (64 atoms, 64 k-points, spin-polarised): 3.0 min on 16 vCPUs (Intel Xeon)."]}}